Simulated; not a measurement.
{"formula": "C6H4BCl3N2Se", "space_group": "C2/m", "property": "effective masses", "method": {"name": "r²SCAN+rVV10 without spin–orbit coupling or phonons, as the bare bands' conductivity masses, averaged over each edge's carriers at 300 K", "program": "The DFT code and BoltzTraP2 26.3.1", "known_error": "We have no test on crystals of molecules or on bands as narrow as its electrons', whose masses depend strongly on the functional, and whose real carriers often hop as small polarons."}, "notes": ["A carrier's mass is the harmonic mean over directions.", "The distance to the next band is the least at one k-point, among the states within 0.1 eV of the edge.", "Coordinates of k are in the reciprocal axes of the conventional cell."], "caution": "The crystal's structure or ground state is in some doubt; see the notes after the results.", "values": {"electron_mass_mₑ": 3.4, "electron_masses_by_direction_mₑ": {"at 19° from the normal to the ab plane": 1.4, "along b": 9.0, "at 19° from a": 12}, "electron_density_of_states_mass_mₑ": 5.3, "effective_density_of_conduction_states_at_300_K_per_cm3": 3e+20, "conduction_bottom_at": "zone-boundary point k = (0, 0, 0.5)", "distance_to_the_next_conduction_band_eV": 0.25, "hole_mass_mₑ": 3.0, "hole_masses_by_direction_mₑ": {"along b": 1.1, "at 10° from the normal to the ab plane": 15, "at 10° from a": 25}, "hole_density_of_states_mass_mₑ": 4.3, "effective_density_of_valence_states_at_300_K_per_cm3": 2.3e+20, "valence_top_at": "Γ", "distance_to_the_next_valence_band_eV": 0.49}, "structure": {"cell": {"a": 15.213, "b": 7.127, "c": 9.992, "beta": 118.51}, "sites": [["C", "4i", 0.129, 0, 0.4302], ["C", "4i", 0.1479, 0, 0.3044], ["C", "4i", 0.2087, 0, 0.5738], ["C", "4i", 0.2498, 0, 0.3311], ["C", "4i", 0.3086, 0, 0.5985], ["C", "4i", 0.3304, 0, 0.4803], ["H", "4i", 0.0529, 0, 0.411], ["H", "4i", 0.1951, 0, 0.6707], ["H", "4i", 0.3698, 0, 0.7143], ["H", "4i", 0.4068, 0, 0.5007], ["B", "4i", 0.351, 0, 0.1831], ["N", "4i", 0.0769, 0, 0.1585], ["N", "4i", 0.2556, 0, 0.201], ["Se", "4i", 0.1306, 0, 0.0366], ["Cl", "4i", 0.3098, 0, 0.9751], ["Cl", "8j", 0.0741, 0.2878, 0.7262]], "relaxed_in": "r²SCAN+rVV10", "starting_structure": "a measured one from the Crystallography Open Database"}, "ground_state": {"method": "r²SCAN+rVV10", "program": "dft", "energy_above_hull_meV_per_atom": 269, "magnetic_order": "none"}, "notes_on_the_results": {"notes": ["The remaining notes are on the crystal's structure and ground state.", "In our tests on crystals of molecules, so narrow a gap in r²SCAN+rVV10 was typically 25 to 40% narrower than HSE06's, which may itself be too narrow."]}, "run_times": {"this_property": ["r²SCAN+rVV10 single point with band energies, 5 runs (34 atoms, 30 k-points): from 10 s (bands at 36 k-points) to 58 s (bands at 320 k-points) on 16 vCPUs, summing to 3.1 min.", "BoltzTraP2, band interpolation and Boltzmann transport (34 atoms, 3 bands, 524 irreducible k-points): 4 s on 4 vCPUs (AMD EPYC).", "Together these used 50 vCPU-minutes."]}}